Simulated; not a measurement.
{"formula": "C14H15NO2S", "space_group": "P-1", "property": "band gap", "method": {"name": "HSE06, without phonons or spin–orbit coupling, but for the values that name the coupling", "program": "dft", "known_error": "In our tests on crystals of molecules or rare-gas atoms, HSE06's gap was 2 to 4.6 eV narrower than our G₀W₀'s and 3.8 narrower than one measured band gap, though 0.3 above one edge of absorption."}, "notes": ["HSE06's band edges were sought on its k-mesh, at points where the ground state's bands lie at or near their edges, and where its own levels pointed to a narrower gap. So a place that symmetry doesn't fix is usually taken from those bands, and is only rough.", "Coordinates of k are in the reciprocal axes of the conventional cell."], "structure": {"cell": {"a": 9.152, "b": 9.143, "c": 9.532, "alpha": 93.18, "beta": 115.34, "gamma": 116.23}, "sites": [["C", "2i", 0.0358, 0.334, 0.0212], ["C", "2i", 0.0213, 0.8177, 0.0825], ["C", "2i", 0.1157, 0.1594, 0.9082], ["C", "2i", 0.0963, 0.2162, 0.5243], ["C", "2i", 0.1539, 0.4789, 0.6914], ["C", "2i", 0.1744, 0.4047, 0.5744], ["C", "2i", 0.2257, 0.4618, 0.1121], ["C", "2i", 0.2267, 0.953, 0.1918], ["C", "2i", 0.2308, 0.6542, 0.7413], ["C", "2i", 0.3052, 0.2867, 0.9986], ["C", "2i", 0.2728, 0.5107, 0.507], ["C", "2i", 0.3265, 0.7568, 0.6714], ["C", "2i", 0.3608, 0.4386, 0.1008], ["C", "2i", 0.3481, 0.686, 0.5533], ["H", "2i", 0.0413, 0.1673, 0.3944], ["H", "2i", 0.0693, 0.6462, 0.9715], ["H", "2i", 0.074, 0.0417, 0.8284], ["H", "2i", -0.0172, 0.1467, 0.5497], ["H", "2i", 0.077, 0.3987, 0.7443], ["H", "2i", 0.2156, 0.7114, 0.8328], ["H", "2i", 0.206, 0.1861, 0.5898], ["H", "2i", 0.2679, 0.5804, 0.1905], ["H", "2i", 0.2428, 0.0801, 0.2049], ["H", "2i", 0.2768, 0.937, 0.3133], ["H", "2i", 0.2888, 0.4541, 0.4154], ["H", "2i", 0.3256, 0.9695, 0.0257], ["H", "2i", 0.4092, 0.2674, 0.9884], ["H", "2i", 0.4211, 0.7666, 0.498], ["H", "2i", 0.5084, 0.5378, 0.1706], ["O", "2i", 0.3561, 1.0147, 0.8357], ["O", "2i", 0.4163, 0.0462, 0.605], ["N", "2i", 0.3443, 0.9394, 0.1314], ["S", "2i", 0.4311, 0.9797, 0.7408]], "relaxed_in": "r²SCAN+rVV10", "starting_structure": "a measured one from the Crystallography Open Database"}, "values": {"band_gap_eV": 5.09, "gap_type": "indirect", "valence_top_at": "zone-boundary point k = (−0.5, 0.5, 0.5)", "conduction_bottom_at": "zone-boundary point k = (0, 0.5, −0.5)", "least_direct_gap_eV": 5.14, "least_direct_gap_at": "near k = (−0.35, 0.56, 0.4)", "band_gap_with_spin_orbit_eV": 5.09}, "ground_state": {"method": "r²SCAN+rVV10", "program": "dft", "energy_above_hull_meV_per_atom": 182, "band_gap_eV": 4.3, "magnetic_order": "none"}, "notes_on_the_results": {"notes": ["Spin–orbit coupling doesn't change the gap in r²SCAN on this structure, and so is taken not to change HSE06's.", "The remaining notes are on the crystal's structure and ground state.", "Its volume ends 7% smaller than in the measured structure from which it began. The calculation leaves out thermal and zero-point expansion."]}, "run_times": {"this_property": ["HSE06 single point with band energies (66 atoms, 12 k-points, bands at 9 k-points): 75 s on 32 vCPUs (Intel Xeon).", "r²SCAN single point, 2 runs (66 atoms): 22 s (3×3×3 k-mesh) and 32 s (4×4×4 k-mesh) on 16 vCPUs (Intel Xeon).", "r²SCAN single point with band energies, 2 runs (66 atoms, 3×3×3 k-mesh): 30 s (bands at 120 k-points) and 32 s (bands at 67 k-points) on 16 vCPUs (Intel Xeon).", "r²SCAN+SOC single point with band energies (66 atoms, 3×3×3 k-mesh, with a search for the band edges over many further k-points): 39 s on 16 vCPUs (Intel Xeon).", "Together these used 81 vCPU-minutes.", "Of these, the runs added for a study of the band edges with spin–orbit coupling (methods run: r²SCAN, r²SCAN+SOC) used 41 vCPU-minutes.", "A calculation may also rest on runs that weren't added for it."]}}